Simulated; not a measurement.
{"formula": "K3CeBi2S6", "space_group": "C2/m", "property": "effective masses", "method": {"name": "r²SCAN+rVV10 without spin–orbit coupling or phonons, as the bare bands' conductivity masses, averaged over each edge's carriers at 300 K", "program": "The DFT code and BoltzTraP2 26.3.1", "known_error": "We have no test on magnets or on bands as narrow as its holes', whose masses depend strongly on the functional, and whose real carriers often hop as small polarons."}, "notes": ["A carrier's mass is the harmonic mean over directions.", "The distance to the next band is the least at one k-point, among the states within 0.1 eV of the edge.", "A density-of-states mass is that of one band with both spins which would hold as many carriers.", "The moments are held in their order, which a real crystal may have lost at 300 K. Another order, even of nearly the same energy, can halve or double a heavy mass.", "Values are capped at 50 mₑ. A heavier mass is only rough, and the interpolation's noise can make it far too light.", "Coordinates of k are in the reciprocal axes of the conventional cell.", "The remaining notes are on the crystal's structure and ground state.", "r²SCAN leaves the 4f electron of trivalent Ce at the Fermi level, which can make an insulator a metal. A partly filled 4f shell has several states in r²SCAN, and a calculation can end in one that is up to 0.1 eV per atom above the lowest.", "The ground state's two gaps alone don't show whether spin–orbit coupling has inverted the bands.", "With spin–orbit coupling a gap in r²SCAN+rVV10 is usually too narrow, unless the bands are inverted, so it needn't be nearer the real one than the gap without.", "r²SCAN+rVV10 can choose the wrong magnetic order, or give one to a crystal that really has none."], "caution": "Some of these results are doubtful; see the notes after them.", "values": {"electron_mass_mₑ": 1.2, "electron_masses_by_direction_mₑ": {"along a": 0.79, "along b": 0.81, "normal to the ab plane": 48}, "electron_density_of_states_mass_mₑ": 1.9, "effective_density_of_conduction_states_at_300_K_per_cm3": 6.7e+19, "conduction_bottom_at": "zone-boundary point k = (0, 0, 0.5)", "distance_to_the_next_conduction_band_of_its_spin_eV": 0.12, "distance_to_the_conduction_bottom_of_the_other_spin_eV": 0.0, "hole_mass_mₑ": "over 50", "hole_masses_by_direction_mₑ": {"at 19° from a": "over 50", "along b": "over 50", "at 19° from the normal to the ab plane": "over 50"}, "hole_density_of_states_mass_mₑ": 22, "effective_density_of_valence_states_at_300_K_per_cm3": 2.6e+21, "valence_top_at": "zone-boundary point k = (0, 1, 0)", "distance_to_the_next_valence_band_of_its_spin_eV": 1.69, "distance_to_the_valence_top_of_the_other_spin_eV": 1.71}, "structure": {"cell": {"a": 7.184, "b": 12.442, "c": 7.682, "beta": 108.16}, "sites": [["K", "2a", 0, 0, 0], ["K", "4g", 0, 0.3324, 0], ["Ce", "2d", 0, 0.5, 0.5], ["Bi", "4h", 0, 0.1666, 0.5], ["S", "4i", 0.2352, 0, 0.7128], ["S", "8j", 0.2387, 0.3321, 0.7124]], "relaxed_in": "r²SCAN+rVV10", "starting_structure": "a calculated one from the Alexandria database"}, "ground_state": {"method": "r²SCAN+rVV10", "program": "dft", "energy_above_hull_meV_per_atom": 0, "magnetic_order": "ferromagnetic", "kind_of_order_is_decided_in_this_method": false}, "notes_on_the_results": {"notes": ["Spin–orbit coupling, which is left out, takes much of r²SCAN+rVV10's gap, so the real masses may be far from these, and even several times lighter.", "Holes, whose edge lies at the zone-boundary point k = (0, 1, 0): 1300 mₑ at 19° from a, 1400 along b and 2800 at 19° from the normal to the ab plane, with a harmonic mean of 1600. Their density-of-states mass, that of one band with both spins which would hold as many carriers as all their valleys do, is 21.9 mₑ. At the edge's own wavevector, the next band of its spin lies 1.72 eV lower. Among the states within 0.1 eV of the edge, that vertical distance falls to about 1.69 eV. The other spin's edge lies about 1.71 eV lower.", "HSE06 puts the valence top at zone-boundary point k = (0, 0, 0.5), so the holes' masses may differ from these.", "The gap of these bands, 0.95 eV, is well under HSE06's, 3.00, so their edges may be other states than the real ones, or have other shapes.", "The conduction band may be cerium's 4f, which r²SCAN misplaces.", "The remaining notes are on the crystal's structure and ground state.", "The magnetic order is undecided, since the lowest states are too close to rank with confidence. The spins lie 7.2 Å or more apart and hardly couple, so they would be paramagnetic at all but the lowest temperatures.", "Beside the open 4f shell of trivalent Ce, the gap in r²SCAN+rVV10 usually opens at the 4f levels, and one of this size was typically a third of HSE06's in our tests."]}, "run_times": {"this_property": ["r²SCAN+rVV10 single point with band energies, 5 runs (12 atoms, 180 k-points, spin-polarised): from 92 s (bands at 55 k-points) to 2.8 min (bands at 260 k-points) on 16 vCPUs (Intel Xeon), summing to 9.6 min.", "BoltzTraP2, band interpolation and Boltzmann transport (12 atoms, 8 bands, 572 irreducible k-points): 6 s on 4 vCPUs (Intel Xeon).", "Together these used 2.6 vCPU-hours."]}}